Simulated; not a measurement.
{"formula": "MgRh3", "space_group": "I4/mmm", "property": "plasma frequency and Fermi velocity", "method": {"name": "r²SCAN", "program": "The DFT code and BoltzTraP2 26.3.1", "known_error": "In our tests on 28 metals, its plasma frequencies missed the measured ones by 13% in the median and were mostly too high, most of all in the magnets Fe and FeSn, at 1.7 and 2.6 times the measured."}, "notes": ["BoltzTraP2 interpolated the bands from 301 irreducible k-points. The sums over the Fermi surface are at 300 K, without spin–orbit coupling. The plasma frequency is Drude's, unscreened. All electrons are taken to have one mean free path λ, which isn't calculated. Correlations that make electrons heavier are left out."], "structure": {"cell": {"a": 3.836, "c": 7.693}, "sites": [["Mg", "2a", 0, 0, 0], ["Rh", "2b", 0, 0, 0.5], ["Rh", "4d", 0, 0.5, 0.25]], "relaxed_in": "r²SCAN", "starting_structure": "a calculated one from the Alexandria database"}, "values": {"plasma_frequency_eV": 4.58, "rms_fermi_velocity_1e5_m_per_s": 4.04, "resistivity_times_mean_free_path_1e-16_ohm_m2": 10.5, "lowest_plasma_frequency_eV": 3.83, "highest_plasma_frequency_eV": 4.91, "resistivity_times_mean_free_path_along_best_axis_1e-16_ohm_m2": 10.2, "resistivity_times_mean_free_path_along_worst_axis_1e-16_ohm_m2": 11.3}, "ground_state": {"method": "r²SCAN", "program": "dft", "energy_above_hull_meV_per_atom": 37, "magnetic_order": "none"}, "notes_on_the_results": {"notes": ["The plasma frequency is 4.91 eV in the ab plane and 3.83 along c, with a root mean square of 4.58. On their own k-mesh, these sums have 0.70 states per eV and atom at the Fermi level.", "The resistivity times λ is 10.2 × 10⁻¹⁶ Ω m² in the ab plane and 11.3 along c, with a harmonic mean of 10.5.", "The remaining notes are on the crystal's structure and ground state.", "The crystal lies 37 meV per atom above another structure of this formula, one from the Materials Project in space group Imm2."]}, "run_times": {"this_property": ["r²SCAN single point with band energies, 3 runs (4 atoms, 800 k-points): from 9 s (bands at 163 k-points) to 21 s (bands at 301 k-points) on 4 vCPUs (Intel Xeon), summing to 45 s.", "BoltzTraP2, band interpolation and Boltzmann transport, 2 runs (4 atoms, 5 bands): 5 s (163 irreducible k-points) and 5 s (301 irreducible k-points) on 4 vCPUs (AMD EPYC).", "Together these used 3.7 vCPU-minutes."]}}